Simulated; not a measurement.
{"series": "Loss of hmds from MMe2(hmds) as a radical, in the gas", "what_changes": "the central atom, M", "about": "These values are gathered from the members' own records, and the series may have further members that aren't given here. A pair of members is compared in the methods that have both. The methods disagree on it if two put it in opposite orders, each by more than any stated margin, and it's otherwise too close to tell if one is within that margin. Signs are counted likewise. A percentage is null where the mean size is within the margin. Agreement between methods doesn't show that they're right.", "quantities": [{"quantity": "the reaction's enthalpy at 298 K, in kJ/mol", "methods_and_checks": ["Single points, in Gaussian bases, on PBE0-D3(BJ) structures, with shared vibrational and spin–orbit terms. CCSD(T) is in a triple-zeta basis, with MP2's correction to quadruple zeta. A member may never have been made. The check that follows covers only the members that are marked as within it. On 36 measured main-group bond enthalpies (nearly all to H, halogens or alkyls, and none of them to Ga or In), ωB97M-V is off by a mean of 10 kJ/mol (3.1%), and passes the marks that were set beforehand."], "members": [{"member": "BMe2(hmds)", "ωB97M-V": 542.1, "PBE0-D3(BJ)": 516.1, "r²SCAN-D4": 494.6, "ωB97M(2)": 542.7, "CCSD(T)": 539.2}, {"member": "AlMe2(hmds)", "ωB97M-V": 483.3, "PBE0-D3(BJ)": 454.2, "r²SCAN-D4": 444.6, "ωB97M(2)": 479.8, "CCSD(T)": 478.7}, {"member": "GaMe2(hmds)", "ωB97M-V": 404.4, "PBE0-D3(BJ)": 390.1, "r²SCAN-D4": 378.0, "ωB97M(2)": 413.6, "CCSD(T)": 417.4}, {"member": "InMe2(hmds)", "ωB97M-V": 353.4, "PBE0-D3(BJ)": 335.5, "r²SCAN-D4": 322.9, "ωB97M(2)": 359.7, "CCSD(T)": 360.8}, {"member": "PMe2(hmds)", "ωB97M-V": 345.7, "PBE0-D3(BJ)": 328.7, "r²SCAN-D4": 306.2, "ωB97M(2)": 348.8, "CCSD(T)": 342.7}, {"member": "AsMe2(hmds)", "ωB97M-V": 292.0, "PBE0-D3(BJ)": 283.6, "r²SCAN-D4": 264.0, "ωB97M(2)": 303.5, "CCSD(T)": 298.6}, {"member": "SbMe2(hmds)", "ωB97M-V": 287.3, "PBE0-D3(BJ)": 277.5, "r²SCAN-D4": 258.9, "ωB97M(2)": 297.2, "CCSD(T)": 294.4}, {"member": "BiMe2(hmds)", "ωB97M-V": 251.7, "PBE0-D3(BJ)": 244.6, "r²SCAN-D4": 228.3, "ωB97M(2)": 262.3, "CCSD(T)": 261.8}], "agreement": {"margin": 4.0, "all methods": {"on_each_member's_sign": {"agree": 8, "disagree": 0}, "on_each_pair's_order": {"agree": 28, "disagree": 0}}, "PBE0-D3(BJ) against ωB97M-V": {"on_each_member's_sign": {"agree": 8, "disagree": 0}, "on_each_pair's_order": {"agree": 28, "disagree": 0}, "mean_difference": -16.2, "mean_absolute_difference_as_percent_of_the_mean_size": 4.4, "mean_absolute_difference_in_changes_between_members_as_percent_of_their_mean_size": 8.0}, "r²SCAN-D4 against ωB97M-V": {"on_each_member's_sign": {"agree": 8, "disagree": 0}, "on_each_pair's_order": {"agree": 28, "disagree": 0}, "mean_difference": -32.8, "mean_absolute_difference_as_percent_of_the_mean_size": 8.9, "mean_absolute_difference_in_changes_between_members_as_percent_of_their_mean_size": 8.0}, "ωB97M(2) against ωB97M-V": {"on_each_member's_sign": {"agree": 8, "disagree": 0}, "on_each_pair's_order": {"agree": 28, "disagree": 0}, "mean_difference": 5.96, "mean_absolute_difference_as_percent_of_the_mean_size": 1.8, "mean_absolute_difference_in_changes_between_members_as_percent_of_their_mean_size": 5.3}, "CCSD(T) against ωB97M-V": {"on_each_member's_sign": {"agree": 8, "disagree": 0}, "on_each_pair's_order": {"agree": 28, "disagree": 0}, "mean_difference": 4.21, "mean_absolute_difference_as_percent_of_the_mean_size": 1.8, "mean_absolute_difference_in_changes_between_members_as_percent_of_their_mean_size": 6.6}}}, {"quantity": "the length of the bond that breaks, in Å", "methods_and_checks": ["Relaxed in PBE0-D3(BJ), in the DFT code. On 33 measured gas-phase bond lengths, PBE0-D3(BJ) is off by a mean of 0.009 Å (0.5%), and passes the marks that were set beforehand."], "members": [{"member": "BMe2(hmds)", "PBE0-D3(BJ)": 1.433}, {"member": "AlMe2(hmds)", "PBE0-D3(BJ)": 1.807}, {"member": "GaMe2(hmds)", "PBE0-D3(BJ)": 1.864}, {"member": "InMe2(hmds)", "PBE0-D3(BJ)": 2.087}, {"member": "PMe2(hmds)", "PBE0-D3(BJ)": 1.724}, {"member": "AsMe2(hmds)", "PBE0-D3(BJ)": 1.877}, {"member": "SbMe2(hmds)", "PBE0-D3(BJ)": 2.059}, {"member": "BiMe2(hmds)", "PBE0-D3(BJ)": 2.175}]}]}